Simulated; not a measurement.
{"series": "Ir(CH2CHCH2)(CO)3* + O* → Ir(CH2CHCH2)(CO)2* + CO2* on Ir(211)", "what_changes": "the layer that covers the face", "about": "These values are gathered from the members' own records, and the series may have further members that aren't given here. A pair of members is compared in the methods that have both. The methods disagree on it if two put it in opposite orders, each by more than any stated margin, and it's otherwise too close to tell if one is within that margin. Signs are counted likewise. A percentage is null where the mean size is within the margin. Agreement between methods doesn't show that they're right.", "quantities": [{"quantity": "the top above the reactants, in eV", "methods_and_checks": ["Plane-wave PAW DFT. rev-vdW-DF2 made the structures and vibrations, from starts that learned potentials proposed, and r²SCAN+rVV10, optB88-vdW and RPBE are single points on those structures. optB88-vdW is close kin to rev-vdW-DF2, so their agreement shows little. RPBE has no dispersion, so it binds large fragments too weakly, to the slab and to each other. A star marks what is adsorbed. Energies are electronic, with no zero-point energy unless they say so. PET-MAD ran with D3 dispersion. A covered cell keeps its whole layer, and no barrier to getting through that is counted. Against 15 barriers of small molecules on Ru, Rh, Ir and NiAl, derived from measurements (three are those of functionals that match molecular beams, one of them RPBE), the mean absolute error was 0.41 eV (46% of the mean size) in rev-vdW-DF2, 0.50 (55%) in r²SCAN+rVV10, 0.35 (39%) in optB88-vdW and 0.16 (18%) in RPBE. On average rev-vdW-DF2 put the 7 from the gas 0.56 eV (77%) too low, the 5 splittings on the surface 0.29 eV (31%) too low and the 3 recombinations 0.28 eV (22%) too high. In rev-vdW-DF2, 29 differences between them of over 0.2 eV (0.87 on average) were 58% off, and 86% had the right sign. So rev-vdW-DF2 missed our pass mark (0.2 eV and 25%, with differences under 50% off and 85% right in sign). RPBE met it. Trends between faces are barely tested. No measured case had a halogen, a precursor or a large ligand, or was on Mo or a silicide. That check is of clean faces. Among spectators only two values were checked, water's binding among O on Ru and CO's barrier to burning among O on Rh (with 0.44 of a layer, against the measured 0.5), and the mean absolute error was 0.18 eV (20% of the mean size) in rev-vdW-DF2, 0.33 (37%) in r²SCAN+rVV10, 0.18 (21%) in optB88-vdW and 0.27 (30%) in RPBE. These are too few for a pass."], "members": [{"member": "none", "rev-vdW-DF2": 1.31, "r²SCAN+rVV10": 1.24, "optB88-vdW": 1.42, "RPBE": 1.66}, {"member": "O*, 14 in the cell, or 7.7 a nm²", "note": "Its own record lists doubts.", "rev-vdW-DF2": 1.09, "r²SCAN+rVV10": 0.91, "optB88-vdW": 1.28, "RPBE": 1.61}], "agreement": {"margin": 0.05, "all methods but RPBE": {"on_each_member's_sign": {"agree": 2, "disagree": 0}, "on_each_pair's_order": {"agree": 1, "disagree": 0}}, "all methods": {"on_each_member's_sign": {"agree": 2, "disagree": 0}, "on_each_pair's_order": {"agree": 0, "disagree": 0, "too_close_to_tell": 1}}, "r²SCAN+rVV10 against rev-vdW-DF2": {"on_each_member's_sign": {"agree": 2, "disagree": 0}, "on_each_pair's_order": {"agree": 1, "disagree": 0}, "mean_difference": -0.125, "mean_absolute_difference_as_percent_of_the_mean_size": 10.4, "mean_absolute_difference_in_changes_between_members_as_percent_of_their_mean_size": 50.0}, "optB88-vdW against rev-vdW-DF2": {"on_each_member's_sign": {"agree": 2, "disagree": 0}, "on_each_pair's_order": {"agree": 1, "disagree": 0}, "mean_difference": 0.15, "mean_absolute_difference_as_percent_of_the_mean_size": 12.5, "mean_absolute_difference_in_changes_between_members_as_percent_of_their_mean_size": 36.4}, "RPBE against rev-vdW-DF2": {"on_each_member's_sign": {"agree": 2, "disagree": 0}, "on_each_pair's_order": {"agree": 0, "disagree": 0, "too_close_to_tell": 1}, "mean_difference": 0.435, "mean_absolute_difference_as_percent_of_the_mean_size": 36.2, "mean_absolute_difference_in_changes_between_members_as_percent_of_their_mean_size": 77.3}}}]}